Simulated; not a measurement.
{"formula": "YPt4Ga", "space_group": "Cmcm", "property": "plasma frequency and Fermi velocity", "method": {"name": "r²SCAN", "program": "The DFT code and BoltzTraP2 26.3.1", "known_error": "In our tests on 28 metals, its plasma frequencies missed the measured ones by 13% in the median and were mostly too high, most of all in the magnets Fe and FeSn, at 1.7 and 2.6 times the measured."}, "notes": ["BoltzTraP2 interpolated the bands from 1224 irreducible k-points. The sums over the Fermi surface are at 300 K, without spin–orbit coupling. The plasma frequency is Drude's, unscreened. All electrons are taken to have one mean free path λ, which isn't calculated. Correlations that make electrons heavier are left out."], "structure": {"cell": {"a": 3.895, "b": 15.788, "c": 6.71}, "sites": [["Y", "4c", 0, 0.3989, 0.25], ["Pt", "4a", 0, 0, 0], ["Pt", "4c", 0, 0.5763, 0.25], ["Pt", "8f", 0, 0.1753, 0.0444], ["Ga", "4c", 0, 0.7362, 0.25]], "relaxed_in": "r²SCAN", "starting_structure": "a calculated one from the Alexandria database"}, "values": {"plasma_frequency_eV": 3.56, "rms_fermi_velocity_1e5_m_per_s": 4.58, "resistivity_times_mean_free_path_1e-16_ohm_m2": 20.1, "lowest_plasma_frequency_eV": 2.2, "highest_plasma_frequency_eV": 4.8, "resistivity_times_mean_free_path_along_best_axis_1e-16_ohm_m2": 12.1, "resistivity_times_mean_free_path_along_worst_axis_1e-16_ohm_m2": 42.7}, "ground_state": {"method": "r²SCAN", "program": "dft", "energy_above_hull_meV_per_atom": 64, "magnetic_order": "none"}, "notes_on_the_results": {"notes": ["The plasma frequency is 4.80 eV along c, 3.18 along a and 2.20 along b, with a root mean square of 3.56. On their own k-mesh, these sums have 0.40 states per eV and atom at the Fermi level.", "The resistivity times λ is 12.1 × 10⁻¹⁶ Ω m² along c, 23.1 along a and 42.7 along b, with a harmonic mean of 20.1."]}, "run_times": {"this_property": ["r²SCAN single point with band energies, 8 runs (12 atoms, 240 k-points): from 10 s (bands at 80 k-points) to 25 s (bands at 612 k-points) on 16 vCPUs, summing to 2.4 min.", "BoltzTraP2, band interpolation and Boltzmann transport, 4 runs (12 atoms): from 5 s (6 bands, 80 irreducible k-points) to 10 s (7 bands, 1,224 irreducible k-points) on 4 vCPUs (AMD EPYC), summing to 26 s.", "Together these used 41 vCPU-minutes."]}}